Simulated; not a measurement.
{"formula": "Pb2Ac2O7", "space_group": "Fd-3m", "property": "electric field gradients and quadrupole couplings", "method": {"name": "r²SCAN", "program": "dft", "known_error": "In our tests on 74 crystals, 83 quadrupole couplings of various elements lay typically 10% from the measured ones, and within 25% four times in five, though small ones can be far off."}, "notes": ["The gradients are for atoms at rest. Vzz is the tensor's principal value of largest size. A coupling is the size of eQVzz/h, for the isotope's tabulated quadrupole moment Q (Stone, IAEA, INDC(NDS)-0833, 2021). A site's number counts its element's sites in the structure's order.", "Spin–orbit coupling is left out, which can move the gradients at and beside Pb. In our tests it moved some heavy elements' by next to nothing, and Bi's in Bi₂Se₃ by over half.", "We haven't compared a gradient at Pb and Ac with measurement, so the known error doesn't cover it.", "The remaining notes are on the crystal's structure and ground state.", "The gap in r²SCAN is typically 20 to 30% too narrow, by our tests."], "caution": "Some of these results are doubtful; see the notes after them.", "structure": {"origin_choice": 2, "cell": {"a": 11.219}, "sites": [["Pb", "16c", 0, 0, 0], ["Ac", "16d", 0.5, 0.5, 0.5], ["O", "8b", 0.375, 0.375, 0.375], ["O", "48f", 0.3346, 0.125, 0.125]], "relaxed_in": "r²SCAN", "starting_structure": "a calculated one from the Alexandria database"}, "values": {"sites": {"Pb": {"Vzz_1e21_V_per_m2": 15.2, "asymmetry": 0.0}, "Ac": {"Vzz_1e21_V_per_m2": -28.0, "asymmetry": 0.0}, "O1": {"Vzz_1e21_V_per_m2": 0.0}, "O2": {"Vzz_1e21_V_per_m2": -7.54, "asymmetry": 0.97, "isotope": "17O", "quadrupole_coupling_size_MHz": 4.67, "highest_NQR_line_MHz": 1.24}}}, "ground_state": {"method": "r²SCAN", "program": "dft", "energy_above_hull_meV_per_atom": 0, "magnetic_order": "none"}, "notes_on_the_results": {"notes": ["By Löwdin's projections, O2's p orbital along the axis of Vzz holds 1.77 electrons, and the two across it 1.58 each on average. These counts move charge from anions to cations, so they compare only between sites with like neighbours, and to about 0.03 electron. In our tests an imbalance of under 0.2 electron followed the gradient poorly.", "Where the asymmetry is near 1, Vzz's sign and axis say little."]}, "run_times": {"this_property": ["r²SCAN single point with electric field gradients (22 atoms, 5×5×5 k-mesh): 19 s on 4 vCPUs (Intel Xeon).", "r²SCAN single point (22 atoms, 5×5×5 k-mesh): 27 s on 4 vCPUs (Intel Xeon).", "Together these used 3.1 vCPU-minutes."]}}